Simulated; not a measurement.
{"material": "amorphous SiO₂/largely crystalline HfO₂ with an oxide layer of Ge, at 10.9×10¹⁴ cations/cm²", "family": "thinner and thicker dipole layers between amorphous silica and largely crystalline hafnia", "design": {"dopant": "Ge", "codopant": null, "share": 50, "cations": 12}, "added_cations_1e14_per_cm2": {"Ge": 10.88}, "method": "Learned potentials made this structure. NEP89 quenched the two films, and PET-MAD relaxed them, and then, with every mass set to 25 u, melted the middle of the stack at 5000 K, held it at 3200 K for 4.5 ps, cooled it to 1400 K in 9 ps and then to 100 K, and relaxed it. r²SCAN at 500 eV (PAW, Γ point, dipole correction) then relaxed it for up to 12 steps, towards 0.12 eV/Å. Atoms tagged 0 stayed where the potentials put them, and those tagged 2 moved as one body. The undoped stacks' and crystalline oxides' values were calculated beforehand in the DFT code, with the same PAW files. A threshold shift is the vacuum step of a blank, which is the same stack with a layer of HfO₂, less this stack's. The blank's layer has as many cations as this one. What HSE06 adds to the blank is taken from a blank with eight. No cell was tested for whether bonds still join the silica to the hafnia.", "check_against_measurements": "At this dose the method failed its check. With La, Al and Y, mean shifts from the blank were 0.37 V off, where predicting no shift gives 0.29, though the three came out in the measured order. From the stack with no layer, which wasn't the check's zero, they were 0.20 V off. The measured values were interpolated or scaled from other doses, and the other elements and quantities are unchecked at this one. No measured shift was compared for Ge.", "limits": "There is no silicon channel, gate metal or fixed charge, and the layer was put at the interface by hand. The potentials have no explicit long-range electrostatics. PET-MAD's energies favour large dipoles more than r²SCAN's do, so it probably exaggerates differences between layers. The slab's free faces can set its gap. The melt's height is fixed by an assumed volume for each oxide, which the added thickness mostly repeats.", "note": "This is one small glass. Its step scatters from glass to glass by 0.6 to 1.2 V, depending on the layer, so only the mean of many is a prediction. A state's shares are as the DFT code divides it among the atoms, and another division would give other shares.", "zero_of_the_shifts": "The blank only adds HfO₂ to HfO₂, which should shift nothing, yet its vacuum step lies 0.41 ± 0.05 V from that of the stack with no layer, for an unknown cause. So the zero of these shifts is unsure by about that much, and those from the blank were mostly more negative than the measured ones. This layer's mean shift is negative from the blank and positive from the stack with no layer, so the calculation doesn't show which way it moves a threshold.", "threshold_shift_of_all_cells_V": {"mean": -0.323, "standard_error": 0.074, "cells": 127, "mean_from_the_stack_with_no_layer": 0.088}, "r2SCAN": {"vacuum_step_hafnia_less_silica_eV": -1.226, "slab_gap_eV": 3.32, "highest_filled_state_shares": {"Si": 0.0, "O": 0.95, "Hf": 0.05, "Ge": 0.0}, "lowest_empty_state_shares": {"Si": 0.01, "O": 0.58, "Hf": 0.06, "Ge": 0.35}, "threshold_shift_V": -1.002, "largest_force_left_eV_per_angstrom": 0.14, "dopants": {"Ge": {"effective_coordination_number": 4.25, "oxygen_bond_angstrom": 1.786, "share_of_its_oxygens_on_Si": 0.28, "share_of_its_oxygens_on_Hf": 0.42}}, "Si_O_Si_bridges": 41, "oxygens_on_one_Si": 13, "O_O_bonds": 0}, "structure_from_the_learned_potentials": {"cell_angstrom": [10.5, 10.5, 31.0], "elements": "Si O O O O O O Si O Si O O Si O Si Si O O O O O O O Si O Si Si Si O Si O O Si O Si O O O Si Si O O O O O O Si Si O O O O O O Si Si O O O O O Si Si O O O O Si O Si O Si O Hf Hf O Hf Hf Hf O O Hf Hf O O Hf Hf O Hf O O O O O O O Hf O Hf Hf O O O Hf O O O O O O Hf O O Hf O O O Hf O O O Hf O O O Hf O Hf O O O O O O O Hf Hf O Hf Hf O O O O Ge O O Ge O O O O Ge O Ge O O O O O O O Ge O O O Ge O O O Ge O Ge O Ge O Ge Ge Ge O", "tags": "000101010101000101100110101010011100000101101001111000110010110010111110122221212221221211212122211112212211221111111222222112211121212112212111111111111111111111111111111111111111", "positions_angstrom": [[4.192, 7.309, 6.576], [10.113, 2.678, 7.252], [5.676, 0.878, 5.454], [2.902, 9.221, 13.544], [7.445, 2.252, 6.96], [0.748, 0.249, 12.888], [2.158, 2.069, 6.731], [5.329, 9.417, 11.647], [2.629, 6.923, 6.349], [9.704, 4.389, 13.391], [1.363, 6.406, 8.677], [4.772, 8.068, 12.406], [7.486, 5.762, 8.911], [6.693, 7.176, 8.798], [5.198, 10.013, 6.274], [8.021, 0.397, 10.0], [8.448, 8.192, 6.71], [7.502, 5.1, 10.412], [5.074, 8.028, 15.071], [10.499, 6.681, 6.309], [5.989, 3.708, 5.587], [4.222, 2.67, 10.301], [3.492, 6.26, 13.298], [3.377, 1.341, 7.527], [4.73, 0.456, 11.776], [1.363, 6.176, 7.049], [10.183, 0.226, 17.699], [5.959, 2.256, 6.337], [1.974, 2.09, 11.398], [1.162, 3.162, 7.413], [6.44, 9.789, 7.295], [8.941, 8.089, 12.141], [1.464, 6.135, 10.248], [8.732, 0.165, 11.449], [8.837, 1.728, 7.557], [5.156, 6.067, 6.217], [8.263, 9.516, 9.113], [6.666, 4.734, 7.957], [5.213, 7.354, 9.415], [10.358, 7.364, 12.441], [4.788, 8.552, 5.67], [6.327, 2.931, 11.69], [4.573, 6.327, 10.485], [4.737, 2.256, 7.437], [6.468, 0.889, 10.083], [1.644, 3.34, 8.968], [6.424, 5.077, 6.363], [5.406, 1.765, 10.972], [0.767, 1.594, 21.195], [1.859, 2.29, 14.492], [8.145, 4.351, 12.945], [8.926, 6.031, 8.227], [8.643, 1.626, 9.165], [3.774, 10.405, 6.943], [6.959, 4.431, 11.842], [8.311, 9.529, 12.557], [4.245, 7.67, 8.174], [7.83, 5.786, 5.862], [5.33, 8.834, 10.139], [1.404, 4.589, 6.726], [0.531, 8.257, 13.593], [1.365, 9.624, 13.887], [8.938, 6.659, 6.717], [8.978, 0.225, 6.945], [10.022, 4.282, 14.992], [2.813, 1.052, 9.024], [0.69, 7.318, 11.016], [2.617, 2.397, 9.978], [10.354, 3.096, 12.678], [4.64, 6.449, 12.143], [6.736, 9.483, 12.409], [8.029, 9.513, 7.503], [7.719, 4.326, 21.896], [9.528, 1.526, 25.119], [4.28, 9.359, 24.018], [0.781, 7.92, 25.542], [6.028, 1.524, 25.119], [2.331, 5.508, 21.335], [9.528, 6.775, 25.118], [7.457, 10.165, 19.358], [2.53, 8.243, 23.725], [7.777, 9.362, 24.021], [2.529, 6.772, 25.115], [3.893, 6.794, 21.033], [0.775, 5.48, 25.484], [0.779, 4.109, 24.016], [9.57, 5.448, 21.459], [7.774, 5.482, 25.491], [2.578, 0.504, 21.422], [9.822, 9.074, 20.24], [7.78, 2.674, 25.545], [5.844, 7.064, 18.134], [6.029, 2.995, 23.73], [4.328, 9.643, 21.793], [7.78, 7.924, 25.546], [4.278, 7.921, 25.544], [7.777, 4.112, 24.019], [6.147, 4.863, 19.904], [7.914, 8.296, 20.207], [5.994, 0.449, 21.296], [7.733, 9.637, 21.866], [2.529, 2.992, 23.724], [4.276, 2.671, 25.544], [0.991, 2.558, 19.155], [7.774, 0.233, 25.494], [9.517, 0.273, 23.534], [6.611, 1.008, 14.802], [10.365, 6.232, 16.852], [0.781, 2.671, 25.543], [2.524, 0.268, 23.533], [4.063, 8.411, 19.735], [0.633, 6.876, 21.587], [4.828, 3.185, 15.342], [4.177, 3.066, 20.176], [5.983, 1.513, 17.381], [8.738, 6.955, 18.948], [1.558, 7.118, 19.345], [0.779, 9.359, 24.017], [9.527, 8.247, 23.73], [6.024, 0.272, 23.534], [0.775, 0.23, 25.486], [4.278, 4.11, 24.016], [2.525, 5.518, 23.532], [6.01, 2.14, 19.954], [4.235, 4.411, 21.798], [6.029, 6.772, 25.118], [6.023, 5.521, 23.532], [5.886, 6.092, 21.498], [2.328, 4.144, 19.884], [7.945, 6.773, 21.561], [4.279, 0.23, 25.489], [0.735, 4.387, 21.996], [6.03, 8.245, 23.73], [4.545, 4.049, 18.182], [9.516, 5.522, 23.533], [7.716, 3.261, 20.241], [9.636, 0.397, 21.305], [9.528, 2.996, 23.73], [2.529, 1.523, 25.116], [1.598, 7.841, 17.361], [4.278, 5.479, 25.488], [9.881, 1.026, 19.14], [0.852, 9.615, 21.982], [3.423, 8.334, 17.876], [5.91, 5.217, 18.079], [10.253, 5.832, 12.904], [0.255, 3.676, 17.674], [1.144, 1.954, 12.906], [7.63, 4.725, 17.77], [4.994, 10.201, 19.354], [2.201, 5.018, 10.969], [3.83, 0.494, 15.744], [2.186, 1.23, 15.942], [8.027, 1.645, 21.358], [0.906, 8.33, 20.563], [7.688, 6.969, 16.105], [8.944, 0.493, 16.666], [9.57, 3.97, 20.026], [1.296, 10.219, 15.395], [6.702, 9.435, 16.713], [1.018, 1.138, 17.41], [8.632, 9.791, 14.15], [8.637, 6.2, 17.398], [4.302, 1.663, 21.699], [5.22, 5.507, 16.346], [2.258, 7.534, 15.546], [5.226, 1.538, 15.76], [2.338, 5.053, 16.173], [5.968, 7.88, 20.509], [2.302, 9.429, 20.107], [6.252, 10.476, 18.139], [5.876, 5.468, 12.48], [7.75, 10.392, 15.531], [0.166, 9.185, 17.705], [0.612, 4.647, 16.319], [2.788, 2.591, 17.024], [5.921, 7.215, 16.321], [3.473, 7.739, 14.321], [3.747, 3.99, 16.504], [2.795, 1.669, 19.667]]}, "structure_after_r2SCAN": {"cell_angstrom": [10.5, 10.5, 31.0], "elements": "Si O O O O O O Si O Si O O Si O Si Si O O O O O O O Si O Si Si Si O Si O O Si O Si O O O Si Si O O O O O O Si Si O O O O O O Si Si O O O O O Si Si O O O O Si O Si O Si O Hf Hf O Hf Hf Hf O O Hf Hf O O Hf Hf O Hf O O O O O O O Hf O Hf Hf O O O Hf O O O O O O Hf O O Hf O O O Hf O O O Hf O O O Hf O Hf O O O O O O O Hf Hf O Hf Hf O O O O Ge O O Ge O O O O Ge O Ge O O O O O O O Ge O O O Ge O O O Ge O Ge O Ge O Ge Ge Ge O", "tags": "000101010101000101100110101010011100000101101001111000110010110010111110122221212221221211212122211112212211221111111222222112211121212112212111111111111111111111111111111111111111", "positions_angstrom": [[4.192, 7.309, 6.576], [10.113, 2.678, 7.252], [5.676, 0.878, 5.454], [2.75, 9.185, 13.368], [7.445, 2.252, 6.96], [0.636, 0.263, 12.754], [2.158, 2.069, 6.731], [5.202, 9.402, 11.602], [2.629, 6.923, 6.349], [9.559, 4.404, 13.224], [1.363, 6.406, 8.677], [4.616, 8.034, 12.297], [7.486, 5.762, 8.911], [6.693, 7.176, 8.798], [5.198, 10.013, 6.274], [7.955, 0.406, 9.959], [8.448, 8.192, 6.71], [7.465, 5.095, 10.401], [4.992, 8.22, 14.904], [10.499, 6.681, 6.309], [5.989, 3.708, 5.587], [4.188, 2.708, 10.258], [3.412, 6.24, 13.284], [3.377, 1.341, 7.527], [4.638, 0.458, 11.684], [1.363, 6.176, 7.049], [9.948, 0.238, 17.469], [5.959, 2.256, 6.337], [1.963, 2.139, 11.392], [1.162, 3.162, 7.413], [6.44, 9.789, 7.295], [8.763, 8.089, 12.019], [1.431, 6.22, 10.249], [8.584, 0.19, 11.439], [8.837, 1.728, 7.557], [5.156, 6.067, 6.217], [8.263, 9.516, 9.113], [6.666, 4.734, 7.957], [5.213, 7.354, 9.415], [10.191, 7.388, 12.312], [4.788, 8.552, 5.67], [6.273, 2.892, 11.63], [4.55, 6.297, 10.42], [4.737, 2.256, 7.437], [6.399, 0.894, 9.983], [1.644, 3.34, 8.968], [6.424, 5.077, 6.363], [5.348, 1.754, 10.898], [0.164, 1.691, 21.033], [1.61, 2.328, 14.417], [7.991, 4.334, 12.903], [8.926, 6.031, 8.227], [8.643, 1.626, 9.165], [3.774, 10.405, 6.943], [6.84, 4.411, 11.784], [8.152, 9.519, 12.486], [4.245, 7.67, 8.174], [7.83, 5.786, 5.862], [5.312, 8.845, 10.096], [1.404, 4.589, 6.726], [0.338, 8.272, 13.479], [1.233, 9.605, 13.735], [8.938, 6.659, 6.717], [8.978, 0.225, 6.945], [9.825, 4.355, 14.816], [2.813, 1.052, 9.024], [0.574, 7.396, 10.923], [2.598, 2.394, 9.962], [10.218, 3.112, 12.515], [4.504, 6.395, 12.076], [6.575, 9.47, 12.416], [8.029, 9.513, 7.503], [7.216, 4.424, 21.551], [8.97, 1.637, 24.784], [3.723, 9.47, 23.683], [0.224, 8.031, 25.207], [5.471, 1.635, 24.784], [1.767, 5.694, 20.975], [8.97, 6.886, 24.783], [6.961, 10.252, 19.127], [1.972, 8.354, 23.39], [7.22, 9.473, 23.686], [1.972, 6.883, 24.78], [3.373, 6.956, 20.981], [0.218, 5.591, 25.15], [0.222, 4.22, 23.681], [9.016, 5.581, 21.075], [7.216, 5.593, 25.156], [1.998, 0.649, 21.132], [9.232, 9.088, 19.893], [7.222, 2.785, 25.21], [6.113, 7.306, 18.014], [5.472, 3.106, 23.395], [3.743, 9.783, 21.483], [7.223, 8.035, 25.211], [3.721, 8.032, 25.209], [7.22, 4.223, 23.684], [5.744, 5.076, 19.609], [7.336, 8.253, 19.806], [5.49, 0.583, 20.959], [7.198, 9.705, 21.525], [1.972, 3.103, 23.389], [3.719, 2.782, 25.209], [0.379, 2.711, 19.092], [7.217, 0.344, 25.159], [8.96, 0.384, 23.199], [6.423, 1.127, 14.553], [10.227, 6.236, 16.8], [0.224, 2.782, 25.208], [1.967, 0.379, 23.198], [3.484, 8.537, 19.659], [0.054, 7.006, 21.298], [4.625, 3.362, 15.148], [3.633, 3.189, 19.86], [5.76, 1.593, 17.094], [8.622, 6.687, 19.042], [1.304, 7.2, 19.231], [0.222, 9.47, 23.682], [8.97, 8.358, 23.395], [5.467, 0.383, 23.199], [0.218, 0.341, 25.152], [3.721, 4.221, 23.682], [1.968, 5.629, 23.197], [5.47, 2.284, 19.618], [3.726, 4.52, 21.439], [5.472, 6.883, 24.783], [5.466, 5.632, 23.197], [5.335, 6.217, 21.236], [1.825, 4.309, 19.528], [7.366, 6.906, 21.298], [3.722, 0.34, 25.154], [0.204, 4.536, 21.635], [5.472, 8.356, 23.395], [4.224, 4.308, 17.891], [8.959, 5.633, 23.198], [7.183, 3.366, 19.895], [9.022, 0.42, 20.972], [8.971, 3.108, 23.395], [1.972, 1.634, 24.782], [1.381, 7.833, 17.15], [3.721, 5.59, 25.153], [9.526, 0.998, 18.89], [0.269, 9.705, 21.649], [3.212, 8.22, 17.738], [5.674, 5.442, 17.819], [10.08, 5.834, 12.68], [-0.152, 3.644, 17.416], [0.996, 1.972, 12.808], [7.362, 4.761, 17.596], [4.465, 10.316, 19.039], [2.205, 5.17, 11.026], [3.654, 0.585, 15.441], [1.969, 1.22, 15.811], [7.452, 1.725, 21.012], [0.347, 8.449, 20.262], [7.767, 7.152, 16.025], [8.707, 0.559, 16.457], [9.102, 3.9, 19.75], [1.176, 10.176, 15.25], [6.453, 9.518, 16.492], [0.74, 1.183, 17.185], [8.474, 9.789, 14.066], [8.479, 6.189, 17.346], [3.78, 1.779, 21.365], [5.178, 5.924, 16.184], [2.136, 7.55, 15.392], [5.013, 1.673, 15.473], [2.078, 5.032, 15.99], [5.392, 8.019, 20.28], [1.708, 9.612, 19.772], [5.784, 10.554, 17.893], [5.733, 5.408, 12.422], [7.524, 10.506, 15.33], [-0.076, 9.185, 17.489], [0.366, 4.648, 16.159], [2.67, 2.512, 16.894], [5.994, 7.546, 16.172], [3.411, 7.769, 14.218], [3.433, 3.952, 16.319], [2.188, 1.833, 19.464]]}, "run_times": ["melt and quench of 2 cells with the learned potential PET-MAD, 64 runs (180 atoms): 3,212 to 9,440 s each on 4 vCPUs (AMD EPYC, Intel Xeon).", "r²SCAN relaxation, 128 runs (180 atoms): 86 to 940 s each on 16 vCPUs (AMD EPYC, Intel Xeon).", "HSE06 single point, 4 runs (180 atoms): 495 to 1,134 s each on 16 vCPUs (AMD EPYC)."]}